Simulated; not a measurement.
{"material": "amorphous Zn₄₀In₂₈Hf₁₈Ge₁₄ oxide", "family": "amorphous oxide semiconductors", "design": {"base": "Zn", "second": "Ge", "second_percent": 14, "third": "Hf", "third_percent": 18, "fourth": "In", "fourth_percent": 28}, "nominal_atomic_percent": {"Ge": 5.69, "Hf": 7.32, "In": 11.38, "O": 59.35, "Zn": 16.26}, "method": "One cell of this glass, which learned potentials quenched from the melt and DFT then relaxed. One cell's values scatter about the glass's. Springs kept the hot anions from pairing. So fast a quench leaves more disorder than a real glass has, and the composition may really crystallise or unmix. VASP then calculated the cells in r²SCAN+rVV10 at one k-point, without spin. A learned potential proposes how the ions follow a strain or a field, and directions in which it slides are pinned. That can leave one cell's modulus a fifth too high. The moduli are Voigt's averages, an upper bound. Neighbours are counted within 1.32 times the cation's usual distance to its three nearest anions, and their means are over the cations. The mean bond length averages each kind of bond's median. The formation energy is from the elements' crystals and molecules, with no correction. The electrons' responses are plain r²SCAN's. The spectrum is of independent electrons on a finer mesh, with the empty bands raised by HSE06's shift. Tauc's line is fitted where α is 30,000 to 200,000 per cm, and no gap is given where it ends well below the cells' lowest transitions. The index is at 633 nm, from ε∞ in a finite field, with that spectrum's dispersion.", "check_against_measurements": {"summary": "Against measurements on dense films and bulk glasses of oxides and oxynitrides, this method's mean error, and its root-mean-square error in a change, were: density 1% low and 5% (45 cases); Young's modulus 18% low and 21% (29 cases); index 1% high and 3% (34 cases); dielectric constant κ 3% low and 37% (76 cases); Tauc gap 13% low and 23% (31 cases, and 1 with no value). Over amorphous materials of all sorts, they were 1% high and 2% for 50 bond lengths, and 1% high and 13% for 53 coordination numbers. No formation energy or thermal conductivity was compared.", "properties": {"density": {"bar": "met", "least_change_taken_as_resolved": "12%"}, "Young's modulus": {"bar": "missed, with an error in a change of 21% (23% among films), against a bar of 11% and 64% for predicting no change", "least_change_taken_as_resolved": "26%"}, "refractive index": {"bar": "missed, with an error in a change of 4.1% among films, against a bar of 3.5% and 19% for predicting no change", "least_change_taken_as_resolved": "7%"}, "dielectric constant κ": {"bar": "missed, with an error in a change of 37% (45% among films), against a bar of 15% and 90% for predicting no change", "least_change_taken_as_resolved": "57%"}, "mean bond length": {"bar": "missed, with an error in a change of 2.7% among films, against a bar of 2% and 22% for predicting no change", "least_change_taken_as_resolved": "4%"}, "mean coordination number": {"bar": "missed, with an error in a change of 13% (15% among films), against a bar of 10% and 69% for predicting no change", "least_change_taken_as_resolved": "17%"}}}, "atoms_in_the_cell": {"Ge": 6, "Hf": 7, "In": 12, "O": 60, "Zn": 16}, "density_g_per_cm3": 6.719, "youngs_modulus_gpa": 102.399, "mean_coordination": 5.073, "mean_bond_length_angstrom": 2.05, "formation_energy_ev_per_atom": -2.113, "static_dielectric_constant": 15.299, "refractive_index": 2.025, "bulk_modulus_gpa": 96.781, "shear_modulus_gpa": 38.68, "electronic_dielectric_constant": 3.948, "hse06_gap_between_levels_at_gamma_ev": 3.286, "failures": [], "structure_from_the_learned_potential": {"cubic_cell_side_angstrom": 10.82, "positions_angstrom": {"Ge": [[5.034, 2.292, 0.867], [1.063, 1.883, 8.24], [1.325, 4.252, 5.187], [8.76, 5.114, 1.259], [2.731, 7.715, 3.159], [7.254, 8.775, 8.952]], "Hf": [[3.811, 3.778, 7.991], [2.756, 10.301, 5.516], [1.099, 7.397, 6.213], [3.052, 2.091, 3.313], [5.389, 2.559, 5.52], [10.198, 9.997, 7.096], [4.51, 0.618, 8.903]], "In": [[8.106, 4.692, 4.242], [10.631, 7.799, 1.624], [2.14, 2.741, 0.17], [8.191, 1.657, 6.42], [4.525, 8.519, 0.491], [4.851, 6.329, 5.498], [6.085, 9.66, 6.268], [4.994, 4.981, 2.475], [5.671, 10.401, 3.292], [7.805, 2.041, 1.592], [4.04, 8.096, 8.077], [9.773, 4.61, 7.174]], "O": [[7.607, 0.303, 2.682], [5.678, 8.099, 9.584], [3.93, 10.152, 7.354], [9.932, 5.899, 2.335], [3.285, 9.029, 2.123], [4.763, 6.357, 0.868], [10.122, 8.359, 5.864], [6.314, 1.249, 0.033], [8.77, 4.483, 10.473], [3.042, 6.862, 6.723], [4.085, 2.303, 10.164], [8.546, 5.756, 5.921], [6.099, 8.912, 1.851], [1.965, 8.501, 4.525], [0.888, 1.257, 9.872], [1.666, 3.655, 3.566], [2.547, 4.505, 9.466], [6.27, 10.434, 8.512], [0.144, 6.248, 7.799], [5.708, 7.681, 6.818], [8.995, 8.711, 2.453], [0.077, 6.891, 10.524], [6.231, 3.48, 1.436], [1.451, 9.33, 6.828], [5.228, 2.274, 7.638], [0.151, 3.397, 8.512], [8.173, 3.404, 7.704], [5.187, 4.499, 6.482], [8.702, 3.736, 2.459], [2.019, 1.369, 1.708], [9.037, 0.694, 8.049], [10.591, 3.395, 5.528], [0.644, 0.903, 6.89], [3.646, 3.473, 1.56], [4.47, 9.519, 4.723], [2.812, 1.928, 8.115], [3.877, 1.289, 5.083], [4.684, 1.158, 2.278], [7.893, 7.062, 9.096], [2.487, 3.953, 6.431], [8.084, 9.052, 7.347], [7.323, 2.97, 4.982], [2.998, 7.617, 9.814], [10.588, 9.207, 8.913], [0.579, 4.04, 0.546], [0.66, 9.517, 0.675], [3.836, 6.461, 3.686], [1.622, 6.814, 2.141], [4.534, 3.509, 3.983], [6.473, 0.712, 5.56], [7.279, 8.765, 4.582], [1.677, 0.686, 4.254], [9.145, 1.379, 0.122], [8.184, 9.655, 10.215], [6.422, 5.914, 3.864], [5.264, 5.005, 9.12], [3.717, 10.326, 10.384], [7.448, 6.275, 1.268], [0.857, 5.886, 4.909], [9.468, 0.321, 5.276]], "Zn": [[1.285, 8.425, 9.934], [8.752, 9.956, 3.958], [0.876, 4.959, 2.269], [6.5, 6.205, 10.331], [7.172, 7.536, 2.879], [0.777, 5.278, 9.717], [10.305, 10.664, 10.394], [9.978, 2.983, 10.274], [8.283, 7.639, 5.907], [9.745, 7.332, 9.024], [6.647, 4.394, 7.975], [0.165, 1.507, 5.0], [7.792, 9.709, 1.231], [2.319, 10.463, 1.066], [3.654, 5.751, 10.328], [7.736, 0.766, 9.52]]}}, "structure_relaxed_by_dft": {"cubic_cell_side_angstrom": 10.78, "positions_angstrom": {"Ge": [[4.984, 2.287, 0.81], [1.064, 1.843, 8.19], [1.298, 4.233, 5.17], [8.78, 5.107, 1.21], [2.748, 7.709, 3.192], [7.221, 8.732, 8.888]], "Hf": [[3.774, 3.759, 7.981], [2.748, 10.282, 5.543], [1.117, 7.349, 6.229], [3.06, 2.089, 3.301], [5.405, 2.555, 5.508], [10.178, 9.947, 7.061], [4.547, 0.646, 8.938]], "In": [[8.189, 4.69, 4.197], [10.599, 7.786, 1.672], [2.078, 2.765, 0.172], [8.199, 1.666, 6.37], [4.478, 8.481, 0.501], [4.888, 6.309, 5.5], [6.055, 9.642, 6.254], [5.013, 4.961, 2.473], [5.608, 10.336, 3.271], [7.778, 2.032, 1.62], [4.012, 8.084, 8.068], [9.71, 4.598, 7.183]], "O": [[7.538, 0.288, 2.641], [5.649, 8.079, 9.572], [3.962, 10.127, 7.344], [9.888, 5.881, 2.387], [3.292, 9.04, 2.159], [4.743, 6.331, 0.891], [10.123, 8.326, 5.819], [6.111, 1.18, 10.588], [8.774, 4.512, 10.363], [3.055, 6.799, 6.725], [3.995, 2.361, 10.09], [8.544, 5.74, 5.899], [6.063, 8.854, 1.844], [1.959, 8.481, 4.556], [0.835, 1.257, 9.839], [1.669, 3.638, 3.553], [2.494, 4.497, 9.426], [6.282, 10.366, 8.43], [0.147, 6.224, 7.807], [5.714, 7.66, 6.834], [8.937, 8.665, 2.463], [0.038, 6.894, 10.534], [6.234, 3.43, 1.346], [1.484, 9.263, 6.879], [5.24, 2.28, 7.635], [0.151, 3.364, 8.444], [8.139, 3.364, 7.712], [5.159, 4.472, 6.477], [8.702, 3.714, 2.403], [1.98, 1.405, 1.712], [9.066, 0.716, 8.008], [10.499, 3.391, 5.474], [0.699, 0.869, 6.809], [3.634, 3.476, 1.558], [4.439, 9.467, 4.73], [2.816, 1.881, 8.068], [3.891, 1.281, 5.062], [4.662, 1.145, 2.224], [7.842, 7.009, 9.018], [2.448, 3.896, 6.413], [8.118, 9.026, 7.307], [7.336, 2.988, 4.943], [2.973, 7.574, 9.81], [10.558, 9.178, 8.891], [0.527, 4.06, 0.556], [0.627, 9.502, 0.712], [3.86, 6.451, 3.699], [1.637, 6.815, 2.158], [4.552, 3.496, 3.958], [6.475, 0.724, 5.528], [7.222, 8.741, 4.572], [1.697, 0.67, 4.22], [9.041, 1.383, 0.108], [8.168, 9.6, 10.167], [6.449, 5.865, 3.857], [5.217, 4.986, 9.113], [3.654, 10.287, 10.351], [7.442, 6.245, 1.242], [0.857, 5.875, 4.882], [9.447, 0.313, 5.241]], "Zn": [[1.284, 8.42, 9.926], [8.698, 9.925, 3.944], [0.896, 4.961, 2.277], [6.459, 6.189, 10.287], [7.149, 7.489, 2.876], [0.744, 5.301, 9.688], [10.221, 10.607, 10.356], [9.911, 2.952, 10.168], [8.264, 7.614, 5.879], [9.686, 7.334, 9.028], [6.593, 4.321, 7.987], [0.172, 1.504, 4.928], [7.745, 9.633, 1.207], [2.284, 10.448, 1.094], [3.624, 5.704, 10.321], [7.712, 0.767, 9.432]]}}, "run_times": ["melt and quench on the learned potential PET-MAD-S 1.6 (with VASP's single points, to correct its pressure), 6 runs (96 to 103 atoms): 2,587 to 4,317 s each on 16 vCPUs (AMD EPYC).", "r²SCAN+rVV10 relaxation in VASP, 6 runs (96 to 103 atoms): 2,236 to 7,060 s each on 16 vCPUs (AMD EPYC, Intel Xeon).", "r²SCAN response to a field in VASP, 4 runs (96 to 103 atoms): 1,160 to 2,224 s each on 16 vCPUs (AMD EPYC, Intel Xeon).", "r²SCAN+rVV10 force constants in VASP, 4 runs (96 to 103 atoms): 1,533 to 3,074 s each on 16 vCPUs (AMD EPYC, Intel Xeon).", "r²SCAN+rVV10 elastic constants in VASP, 6 runs (96 to 103 atoms): 2,515 to 10,385 s each on 16 vCPUs (AMD EPYC).", "HSE06 levels in VASP, 4 runs (96 to 103 atoms): 276 to 534 s each on 16 vCPUs (AMD EPYC, Intel Xeon).", "r²SCAN optical spectrum in VASP, 4 runs (96 to 103 atoms): 1,108 to 2,707 s each on 16 vCPUs (AMD EPYC)."]}